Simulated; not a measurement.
{"material": "amorphous Si₀.₆Zr₀.₄O₁.₂₂N₀.₅₂ on 4H-SiC", "family": "amorphous insulators on GaN and silicon carbide", "design": {"channel": "4H-SiC", "host": "Si", "guest": "Zr", "share": 0.4, "nitrogen": 0.3}, "what": "band alignment of amorphous Si₀.₆Zr₀.₄O₁.₂₂N₀.₅₂ on 4H-SiC(0001)", "method": "The line-up is the mean of 10 stacks in r²SCAN, and the insulator's edges are the median of 6 vibrating cells in dielectric-dependent PBE0. All were quenched with the learned potential PET-MAD. The channel's edges are HSE06's, with spin–orbit coupling. The code is our DFT code, but for the channel's lattice and spin–orbit shift and the permittivity, which are VASP's. The interfaces are abrupt, with no interlayer. A stack has a gap if r²SCAN gives it over 0.3 eV at its one k-point. The others are averaged in, and the barriers are unsound if they are the majority. The optical permittivity is from r²SCAN in VASP.", "check_against_measurements": {"summary": "Barriers for holes were compared with 18 photoemission values from three groups, mostly of simple oxides on GaN. A change of insulator within one group's values was 0.63 eV off, against 1.03 eV for predicting no change, but among the metal oxides alone it was hardly better than predicting no change. Barriers for electrons failed the same check (1.6 eV off, no better than no change), and oxynitrides, the interface's own dipole and the other properties are unchecked.", "properties": {"barrier for holes": {"bar": "missed, with an error in a change of 0.63 eV, where 0.5 was allowed and predicting no change gives 1.03", "least_change_taken_as_resolved": "0.65 eV"}}, "failed": {"barrier for electrons": "an error in a change of 1.63 eV, against a bar of 0.50 and 1.60 for predicting no change"}}, "caveats": ["The hybrid's gaps of these glasses can miss those of real films by about 2 eV either way. Silica's is 9.9 eV against a measured 8.9 (Afanas'ev and Stesmans, 2000), and MgO's barriers on GaN are 2.3 eV for holes and 0.1 for electrons, against a measured 1.2 and 2.8 (Supardan and colleagues, 2019)."], "caution": "Some of these results are doubtful; see the notes after them.", "against_photoemission": "This very pair wasn't compared. In the check's SiO₂ on 4H-SiC, the insulator's conduction edge over the channel's valence edge is 0.13 eV above one group's measured value, and the barrier for holes is 0.88 eV above one group's measured value. Nitrogen moves the valence edge, and this design may miss by another amount.", "percent_of_stacks_with_a_gap": 100.0, "channel_gap_ev": 3.137, "values": {"electron_barrier_ev": 0.852, "hole_barrier_ev": 1.318, "insulator_gap_ev": 5.307, "density_g_cm3": 3.607, "optical_permittivity": 3.615}, "standard_errors_of_sampling": {"electron_barrier_ev": 0.107, "hole_barrier_ev": 0.115, "insulator_gap_ev": 0.136, "density_g_cm3": 0.039, "optical_permittivity": 0.046}, "definitions": "The barrier for holes is the channel's valence edge less the insulator's, and that for electrons is the insulator's conduction edge less the channel's. By our own rule, the glass's valence edge passes over one filled level for every 20 anions, which in oxides usually puts it 0.2 to 0.7 eV under the highest, and with nitrogen can put it further. Its conduction edge passes over up to as many empty levels that are spread over fewer than ten atoms.", "notes_on_the_results": {"known_limit": "Against 12 measured cases on GaN and SiC, ten of this method's conduction edges were within about 0.8 eV, as often high as low. MgO's was about 3 eV too low, and that of an oxide of Al and Ti 1.5 eV too high. So a change in the barrier for electrons between insulators was no better than predicting none. "}, "run_times": ["r²SCAN and HSE06 on the channel's crystal in our DFT code (8 atoms): 8 s on 16 vCPUs (Intel Xeon).", "melt, quench and vibrations of the glass with PET-MAD, 6 runs (115 atoms): 2,678 to 3,221 s each on 4 vCPUs (AMD EPYC).", "r²SCAN relaxation of the glass in our DFT code, 6 runs (115 atoms): 115 to 345 s each on 16 vCPUs (AMD EPYC).", "levels of the glass in our DFT code, once with HSE06 and twice with dielectric-dependent PBE0, 6 runs (115 atoms): 220 to 554 s each on 16 vCPUs (AMD EPYC, Intel Xeon).", "melt and quench of the insulator on the channel with PET-MAD, 10 runs (288 atoms): 676 to 1,697 s each on 16 vCPUs (AMD EPYC, Intel Xeon).", "r²SCAN relaxation of the stack in our DFT code, 10 runs (384 atoms): 185 to 578 s each on 16 vCPUs (AMD EPYC, Intel Xeon)."]}